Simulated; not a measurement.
{"formula": "HgInAlSe4", "space_group": "I-4", "property": "refractive index and optical absorption", "method": {"name": "r²SCAN+rVV10 by independent particles, moved to HSE06's gap, without excitons, local fields, phonons or spin–orbit coupling", "program": "dft", "known_error": "In our tests on 54 crystals with direct gaps over 1.2 eV, it missed the refractive index measured below the gap by 3% on average, while Abbe numbers were about a quarter too high, and absorption near the edge was often only half the measured."}, "notes": ["If p, d or f levels of Hg form a band edge, spin–orbit coupling mixes them, which can shrink the spread between polarisations.", "The onsets share the error of HSE06's gap. In our tests on 150 semiconductors to which it gave 1 to 4 eV, HSE06 missed the measured gap by 0.3 eV on average, and was up to about 1 eV too narrow in ionic ones.", "The remaining notes are on the crystal's structure and ground state.", "The gap in r²SCAN+rVV10 is typically 20 to 30% too narrow, by our tests.", "With spin–orbit coupling a gap in r²SCAN+rVV10 is usually too narrow, so it needn't be nearer the real one than the gap without."], "caution": "Some of these results are doubtful; see the notes after them.", "values": {"refractive_index_at_long_wavelengths": 2.62, "electronic_permittivity": 6.86, "refractive_index_at_589_nm": 2.95, "refractive_index_at_589_nm_by_polarisation": {"across c": 2.95, "along c": 2.94}, "birefringence_at_long_wavelengths": 0.003, "birefringence_at_589_nm": 0.01, "abbe_number": null, "onset_of_direct_absorption_at_1_per_μm_eV": 1.89, "onset_above_band_gap_eV": 0.04, "onset_of_direct_absorption_at_10_per_μm_eV": 2.87, "direct_absorption_at_589_nm_per_μm": 2.7, "efficiency_of_an_ideal_solar_cell_0.5_μm_thick_by_direct_absorption_percent": 23.9}, "structure": {"cell": {"a": 5.915, "c": 10.937}, "sites": [["Hg", "2a", 0, 0, 0], ["In", "2b", 0, 0, 0.5], ["Al", "2c", 0, 0.5, 0.25], ["Se", "8g", 0.2474, 0.2422, 0.3542]], "relaxed_in": "r²SCAN+rVV10", "starting_structure": "a calculated one, made by putting other elements into a structure from the Materials Project or the Crystallography Open Database and relaxing it with the learned potential PET-OMat"}, "ground_state": {"method": "r²SCAN+rVV10", "program": "dft", "energy_above_hull_meV_per_atom": 2, "magnetic_order": "none"}, "notes_on_the_results": {"notes": ["Every transition is moved up by 0.47 eV, which makes the least direct gap 1.86 eV, as in HSE06. That is also its band gap.", "The transition across r²SCAN+rVV10's least direct gap, at Γ, is allowed: its Kane energy 2|p|²/m is 6.27 eV, as a mean over polarisations (9.4 across c and 0.00 along c). That is summed over the 2 transitions within about 0.03 eV of the lowest.", "Some polarisation reaches 1 per μm at 1.87 eV, and at 2.28 eV all of them do, a spread of 0.41 eV. By axis, it is first reached at 1.87 eV across c and 2.28 eV along c.", "Up to 9 eV, the mean ε₂, smoothed by 0.1 eV, has peaks of 7.8 at 3.6 eV, 7.3 at 5.0 eV, 8.5 at 6.0 eV and 8.8 at 7.5 eV.", "Light of 589 nm lies above the direct gap, so the index there is the real part of a complex one, which we haven't tested and which can change fast with the wavelength. The mean index rises by 0.1139 from 656 to 486 nm, for an Abbe number of 17.1, which doesn't count, since the crystal absorbs at or near those wavelengths.", "Sunlight (AM1.5G) offers 18.1 mA/cm² above the band gap of 1.86 eV, of which a film 500 nm thick on a mirror, with no reflection at its front, absorbs 16.7. With only the radiative loss of a perfect absorber with that gap, a film's efficiency would be 23.9%.", "Spin–orbit coupling, which is left out, narrows the least direct gap by 0.14 eV, and may move the onsets by as much."]}, "run_times": {"this_property": ["HSE06 single point with band energies (7 atoms, 75 k-points, bands at 3 k-points): 16 s on 16 vCPUs (AMD EPYC).", "r²SCAN+rVV10 single point with independent-particle optics (7 atoms, 5×5×5 k-mesh, 85 bands, k·p interpolation between the k-points): 74 s on 4 vCPUs (Intel Xeon).", "r²SCAN+rVV10 single point with independent-particle optics (7 atoms, 5×5×5 k-mesh, 1 k-point for the optics, 12 empty bands): 56 s on 4 vCPUs (Intel Xeon).", "Together these used 13 vCPU-minutes."]}}